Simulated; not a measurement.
{"formula": "CaZn2", "space_group": "Imma", "property": "the thermal expansion, the Grüneisen parameter, and the volume and bulk modulus when warm", "method": {"name": "quasi-harmonic phonons, starting from the crystal as relaxed in r²SCAN", "program": "The DFT code; the learned potential PET-OMAD; the learned potential PET-MAD; the learned potential PET-OMat", "settings": {"functional": "r2SCAN", "axes": false}, "run_in": "r²SCAN", "by_quantity": ["bulk modulus: r²SCAN, Reuss's bound at 300 K", "Grüneisen parameter: r²SCAN, quasi-harmonic to first order, at 300 K", "heat capacity: r²SCAN, quasi-harmonic to first order, at constant pressure, with the electrons' part, if any, at 300 K", "linear thermal expansion: r²SCAN, quasi-harmonic to first order, at 300 K; a mean over directions"], "in_general": "Phonons at a few wavevectors are calculated with the crystal pulled and pushed, after relaxing it in the chosen functional. Grüneisen's relation gives the expansion, at the volume of 0 K. Further anharmonicity and magnetic disorder are left out. For 50 simple crystals at 300 K, PBEsol and r²SCAN were typically 5–10% off measurement, and one time in ten a quarter off (Adachi, 2009; Corruccini and Gniewek, 1961; others). The DFT code gives the forces and stresses. Our own scripts take the compliance and the phonons by finite differences, and sum over the modes. Learned potentials, on structures that they relaxed, usually guide the choice of wavevectors and swelling.", "caveats": ["Learned potentials only chose its wavevectors and screened its stability.", "Here the full approximation takes each frequency as a straight line in the strain. In our test on seven cubic crystals, a fifth to a third of its rise over the first-order value came from that simplification.", "This first-order formula was chosen here over the full quasi-harmonic one because it matched measured expansions better, and this crystal may have been among those compared."]}, "values": {"mean_linear_thermal_expansion_at_300_K_by_r²SCAN_in_10⁻⁶/K": 21.5, "mean_linear_thermal_expansion_from_300_to_1000_K_by_r²SCAN_in_10⁻⁶/K": null, "mean_Grüneisen_parameter_at_300_K_by_r²SCAN": 1.59, "thermal_pressure_coefficient_at_300_K_by_r²SCAN_in_MPa/K": 3.11, "Reuss_bulk_modulus_at_300_K_by_r²SCAN_in_GPa": "45.7 (and 49.5 at 0 K without vibrations)", "heat_capacity_at_constant_pressure_at_300_K_by_r²SCAN_in_J/(K·mol_of_atoms)": 25.2, "volume_at_300_K_with_vibrations_by_r²SCAN_in_Å³_per_atom": "21.04 (and 20.61 without them)", "mean_linear_thermal_expansion_at_300_K_in_the_full_quasi-harmonic_approximation_by_r²SCAN_in_10⁻⁶/K": 24.1, "share_of_the_positive_part_of_the_expansion_at_300_K_that_modes_with_a_negative_Grüneisen_parameter_cancel_by_r²SCAN_in_%": 0}, "structure": {"cell": {"a": 4.536, "b": 7.329, "c": 7.44}, "sites": [["Ca", "4e", 0, 0.25, 0.0516], ["Zn", "8h", 0, 0.0636, 0.6636]], "relaxed_in": "r²SCAN", "starting_structure": "a calculated one from the Materials Project"}, "notes_on_the_results": {"notes": ["Thermal expansion, quasi-harmonic to first order, in the DFT code with r²SCAN. The phonons are frozen waves at 2 special wavevectors, in supercells of up to 12 atoms, with the crystal pulled and pushed by up to 0.8%. The wavevectors were chosen by the learned potentials PET-OMAD and PET-MAD, which give 21.8 and 20.4 × 10⁻⁶/K for the mean coefficient, on structures that the potentials relaxed and DFT didn't. In our tests such a set typically missed a denser one's mean coefficient by 1%, and one time in ten by 4%.", "At 300 K the mean linear coefficient is 21.5 × 10⁻⁶/K. The mean coefficient is 16.3 at 100 K, 20.5 at 200 K, 21.9 at 400 K, 22.1 at 500 K and 22.3 at 700 K. By 1000 K its mean length has changed by over 1.7%, beyond which this first-order theory isn't trusted. At face value, and if the crystal stays solid, it gives 22.6 at 1000 K, 22.8 at 1300 K and an average of 22.2 from 300 to 1000 K, which isn't counted as a result. The modes and the stiffness are kept as at 0 K, so a real crystal's coefficient usually rises further when hot.", "At 300 K the coefficient is the mean Grüneisen parameter, 1.59, times the heat capacity, 1.95 J/(K cm³), over three times the bulk modulus, 48.4 GPa by Reuss's bound, all at the volume that zero-point motion gives at 0 K. The first two multiply to the thermal pressure coefficient, by which the pressure rises at fixed volume: 3.11 MPa/K. The full quasi-harmonic approximation, which lets the crystal soften as it swells, gives 24.1 × 10⁻⁶/K, which is no surer. Here the full approximation takes each frequency as a straight line in the strain. In our test on seven cubic crystals, a fifth to a third of its rise over the first-order value came from that simplification.", "The lowest third of the modes, at 85 cm⁻¹ on average and with 86% of their kinetic energy on Zn, have a Grüneisen parameter of 1.39, and add 6.3 × 10⁻⁶/K to the mean coefficient. For the middle third (129 cm⁻¹, 78% on Zn) those are 1.82 and 8.1, and for the highest (178 cm⁻¹, 64% on Ca) 1.61 and 6.9. In our test, a finer set of wavevectors typically moved such a parameter by under 0.1, but by up to 0.4, and a frequency by up to 6%. The electrons add 0.2 × 10⁻⁶/K to the mean coefficient. No mode at these wavevectors has a negative Grüneisen parameter.", "Zero-point motion changes the static crystal's volume by +0.63%, and warming to 300 K by a further +1.44%, which makes 21.04 Å³ per atom. That takes the bulk modulus from the static crystal's 49.5 GPa to 45.7. The heat capacity at 300 K is 24.4 J/(K·mol of atoms) at constant volume, and 25.2 at constant pressure. Of each, 0.4 is the electrons'.", "The calculated modes' frequencies follow, in cm⁻¹ at the volume of 0 K, with each one's Grüneisen parameter under an even pressure in brackets. At q = (0, 1/2, 1/2), which stands for 50.0% of the zone: 58 (0.37), 64 (1.35), 71 (2.99), 83 (0.84), 85 (1.16), 108 (1.84), 111 (1.53), 115 (2.37), 123 (1.68), 139 (1.99), 139 (1.77), 158 (1.76), 164 (1.51), 166 (1.40), 178 (1.72), 180 (1.60), 185 (1.57), 192 (1.70). At q = (1/2, 1/2, 0), which stands for 50.0% of the zone: 2 × 82 (1.23), 2 × 91 (1.74), 2 × 101 (1.09), 2 × 113 (1.77), 2 × 127 (1.60), 2 × 141 (2.01), 2 × 161 (1.63), 2 × 176 (1.55), 2 × 197 (1.71). Here q is in the reciprocal axes of the conventional cell.", "In DFT the crystal is stable at the wavevectors that were calculated, near the volume that zero-point motion gives it, and hasn't been tested elsewhere. The electrons are smeared by 0.25 eV, which can hide an instability that comes from states near the Fermi level. The crystal is stable throughout the zone in the learned potentials PET-OMAD, PET-MAD and PET-OMat, on structures that the potentials relaxed and DFT didn't. Left out are defects, melting and other changes of phase, and any anharmonicity beyond the modes' shift with strain."], "on_the_method": {"caveats": ["The wavevectors were chosen by the learned potentials PET-OMAD and PET-MAD, which give 21.8 and 20.4 × 10⁻⁶/K for the mean coefficient, on structures that the potentials relaxed and DFT didn't. In our tests such a set typically missed a denser one's mean coefficient by 1%, and one time in ten by 4%.", "For the middle third (129 cm⁻¹, 78% on Zn) those are 1.82 and 8.1, and for the highest (178 cm⁻¹, 64% on Ca) 1.61 and 6.9. In our test, a finer set of wavevectors typically moved such a parameter by under 0.1, but by up to 0.4, and a frequency by up to 6%."]}}, "run_times": {"this_calculation": ["The learned potential PET-OMAD, relaxation, and quasi-harmonic phonons in supercells (6-atom unit cell): 34 s on 4 vCPUs (Intel Xeon).", "The learned potential PET-MAD, relaxation, and quasi-harmonic phonons in supercells (6-atom unit cell): 41 s on 4 vCPUs (Intel Xeon).", "The learned potential PET-OMat, relaxation, and quasi-harmonic phonons in supercells (6-atom unit cell): 36 s on 4 vCPUs (Intel Xeon).", "r²SCAN single point, 16 runs (6 atoms, 768 k-points): 13 to 17 s each on 4 vCPUs (AMD EPYC), summing to 4.1 min.", "r²SCAN single point, 24 runs (12 atoms, 140 k-points): 10 to 36 s each on 16 vCPUs, summing to 6.3 min.", "Together these used 2.1 vCPU-hours."]}}